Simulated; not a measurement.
{"formula": "K2PaMoO6", "space_group": "I4/mmm", "property": "relaxed structure and formation energy", "method": {"name": "r²SCAN", "program": "dft", "known_error": "On compounds of Pa to Cm in our tests, with or without rVV10, it missed over 50 measured formation enthalpies by 0.07 to 0.08 eV per atom and 147 volumes by 2.2% on average. Its competing phases and elements may have used any of our builds. Put on one zero, their energies agreed within 0.13 meV per atom in nine of ten, but about one magnetic run in fifty ended in another state."}, "notes": ["The values with spin–orbit coupling rest on a further run, with no atom moved and the spins started along c. All the others leave it out. With Pa to Cm we haven't tested the coupling's effect on the formation energy against measurement, and it can differ much between functionals and between programs.", "The hull is built from a list of measured and predicted phases of these elements, in the same method. Most of those were relaxed by a learned potential and then loosely by DFT, which in a few left the potential's cell as it was.", "In our tests the cohesive energies of 22 transition metals missed by 0.4 eV per atom on average, and a compound carries its elements' errors in proportion.", "In our tests the cohesive energies of Th to Cm missed by up to 1 eV per atom.", "A label such as O1 counts that element's sites, in the structure's order.", "The formation energy is relative to bcc K, tetragonal Pa, bcc Mo and O₂ molecules.", "Our list of phases has no other structure of this formula, so none was compared.", "Few compounds of Pa have been made, so a missing competing phase is likelier than usual.", "Protactinium has no stable isotope, so this crystal is radioactive.", "Its gap is called direct or indirect in the zone of the magnetic cell, which is twice as large as the crystal's primitive cell and folds its bands.", "r²SCAN can choose the wrong magnetic order, or give one to a crystal that really has none."], "caution": "Some of these results are doubtful; see the notes after them.", "values": {"formation_energy_eV_per_atom": -2.737, "energy_above_hull_meV_per_atom": 71, "cohesive_energy_eV_per_atom": 5.81, "band_gap_eV": 0.3, "gap_is_direct": true, "least_direct_gap_eV": 0.3, "density_g_per_cm3": 5.78, "volume_Å3_per_atom": 14.39, "magnetic_order": "antiferromagnetic", "kind_of_order_is_decided_in_this_method": true, "net_moment_μB_per_formula_unit": 0.0, "formation_energy_with_spin_orbit_eV_per_atom": -2.748, "band_gap_with_spin_orbit_eV": 0.29, "dimensions_of_bonding": 3, "is_polar": false, "nearest_neighbours_Å": {"Mo–O": 1.88, "Pa–O": 2.13, "K–O": 2.94}, "neighbours": {"K": "12 O at 2.94 Å [KO₁₂ cuboctahedron]", "Pa": "6 O (4 at 2.13 and 2 at 2.29 Å) [PaO₆ octahedron]", "Mo": "6 O (2 at 1.88 and 4 at 2.03 Å) [MoO₆ octahedron]", "O1": "1 Mo at 1.88 Å, 1 Pa at 2.29 Å and 4 K at 2.94 Å", "O2": "1 Mo at 2.03 Å, 1 Pa at 2.13 Å and 4 K at 2.94 Å"}, "shortest_distances_of_other_pairs_Å": {"K–Pa": 3.6, "K–Mo": 3.6}, "lowest_mixture_of_other_formulas": [{"formula": "K2MoO4", "space_group": "C2/m", "share_of_atoms": 0.485, "formation_energy_eV_per_atom": -2.282, "structure_is_from": "the Materials Project"}, {"formula": "K2Pa4O11", "space_group": "R-3c", "share_of_atoms": 0.392, "formation_energy_eV_per_atom": -3.594, "structure_is_by_analogy": true}, {"formula": "KMo4O6", "space_group": "P4/mbm", "share_of_atoms": 0.085, "formation_energy_eV_per_atom": -1.923, "structure_is_from": "the Materials Project"}, {"formula": "KPaO3", "space_group": "Pm-3m", "share_of_atoms": 0.038, "formation_energy_eV_per_atom": -3.368, "structure_is_from": "the Materials Project"}], "energy_above_that_mixture_meV_per_atom": 71}, "structure": {"cell": {"a": 5.874, "c": 8.343}, "sites": [["K", "4d", 0, 0.5, 0.25], ["Pa", "2a", 0, 0, 0], ["Mo", "2b", 0, 0, 0.5], ["O", "4e", 0, 0, 0.2746], ["O", "8h", 0.2562, 0.2562, 0]], "relaxed_in": "r²SCAN", "before_relaxation": {"source": "a calculated one from the Alexandria database", "space_group": "I4/mmm", "cell": {"a": 5.951, "c": 8.436}, "sites": [["K", "4d", 0, 0.5, 0.25], ["Pa", "2a", 0, 0, 0], ["Mo", "2b", 0, 0, 0.5], ["O", "4e", 0, 0, 0.2727], ["O", "8h", 0.2541, 0.2541, 0]]}}, "notes_on_the_results": {"notes": ["DFT reaches this structure both by itself and after a learned potential has taken the relaxation's first steps. No distortion of lower symmetry was looked for, except any that an order of spins or orbitals brings, so the crystal may be unstable against one.", "Through its 6 O, Pa shares corners with 6 Mo. Through its 6 O, Mo shares corners with 6 Pa. That count leaves out K.", "Against the structure on which the magnetic orders were first compared, the lowest one's relaxation shifts atoms by up to 0.07 Å.", "Spin–orbit coupling changes the gap by at most a third, and on average narrows the direct gaps by under a third of the least one, so the bands are taken not to be inverted by it.", "Without a U, the gap in r²SCAN of a compound with moments on an open d shell can be several times too narrow."]}, "run_times": {"relaxation_and_ground_state": ["The learned potential PET-MAD, first guess at the structure, which DFT may not use (10 atoms): 10 s on 4 vCPUs (AMD EPYC).", "r²SCAN single point, 10 runs: from 6 s (10 atoms, 75 k-points, spin-polarised) to 30 s (20 atoms, 100 k-points, spin-polarised, light settings) on 4 vCPUs (Intel Xeon), summing to 2.4 min.", "r²SCAN single point, 3 runs (spin-polarised, light settings): from 16 s (20 atoms, 108 k-points) to 44 s (40 atoms, 64 k-points) on 16 vCPUs (Intel Xeon), summing to 77 s.", "r²SCAN relaxation, 8 runs: from 7 s (10 atoms, 5×5×5 k-mesh, spin-polarised, 7 steps) to 39 s (20 atoms, 150 k-points, spin-polarised, 7 steps) on 16 vCPUs, summing to 2.3 min.", "r²SCAN single point with band energies, 2 runs (20 atoms, 300 k-points, spin-polarised): 16 s (bands at 23 k-points) and 34 s (bands at 102 k-points) on 16 vCPUs.", "r²SCAN single point with band energies (20 atoms, 36 k-points, bands at 9 k-points, spin-polarised): 46 s on 4 vCPUs (Intel Xeon).", "r²SCAN+SOC single point with band energies, 2 runs (20 atoms, 36 k-points): 13 s (bands at 9 k-points) and 36 s (with a search for the band edges over many further k-points) on 16 vCPUs.", "Together these used 97 vCPU-minutes."]}}